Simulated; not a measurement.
{"formula": "Li2BeBr4", "space_group": "I-42m", "property": "Bader charges", "method": {"name": "r²SCAN+rVV10, with Bader's analysis of the density", "program": "our DFT code", "known_error": "In our tests on over 100 crystals, our DFT code's and VASP's mean charges of an element differed by 0.01 e in the median, and by about 0.3 e at most, in perchlorates, where our DFT code's match a calculation with all the electrons."}, "notes": ["A Bader charge is not an oxidation state: in a salt it's usually smaller, and in an alloy it also counts how the atoms share the space.", "Our own script averages the atoms' charges, and gives any maximum of the density on a bond between two like atoms of a non-metal or metalloid to those atoms.", "The remaining notes are on the crystal's structure and ground state.", "The gap of a halide in r²SCAN+rVV10 is typically 25 to 35% too narrow, by our tests."], "structure": {"cell": {"a": 5.86, "c": 10.327}, "sites": [["Li", "4d", 0, 0.5, 0.25], ["Be", "2a", 0, 0, 0], ["Br", "8i", 0.2225, 0.2225, 0.1151]], "relaxed_in": "r²SCAN+rVV10", "starting_structure": "a calculated one from the Alexandria database"}, "values": {"mean_charges_e": {"Li": 0.9, "Be": 1.69, "Br": -0.87}, "mean_basin_volumes_Å3": {"Li": 3.8, "Be": 2.1, "Br": 41.9}}, "ground_state": {"method": "r²SCAN+rVV10", "program": "our DFT code", "energy_above_hull_meV_per_atom": 17, "magnetic_order": "none"}, "notes_on_the_results": {"notes": ["The remaining notes are on the crystal's structure and ground state.", "The crystal lies 17 meV per atom above another structure of this formula, one built by analogy in space group Pnma."]}, "run_times": {"this_property": ["Our DFT code, r²SCAN+rVV10 single point with Bader charges (7 atoms, 245 k-points): 17 s on 4 vCPUs (Intel Xeon)."]}}